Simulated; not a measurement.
{"formula": "C10H8N2O6V2Zn", "space_group": "P-1", "property": "orbital make-up of the electronic states", "method": {"name": "r²SCAN+rVV10, with Löwdin's projections of the states", "program": "our DFT code", "known_error": "In our tests on 61 crystals, our DFT code and VASP agreed within 0.05 eV on a centre and 1 point on a share nine times in ten, but another choice of orbitals often changes a share by 10 to 60% of itself, and typically moves a centre by 0.1 eV, or by 0.3 for an early metal's d and 0.7 for a metal's p."}, "notes": ["Our DFT code projects the states on free atoms' orbitals, made orthogonal by Löwdin's method, and our own script averages over energy, so counts and shares are approximate.", "A shell's centre is the mean energy of the middle 80% of its filled states, over all its element's atoms, and its marks are the means around their 10% and 90% points. Its count includes its share of the bonds, so a formally empty shell has one too.", "What a shell has below the lowest energy that is counted, as in the 2s bands of N, O and F, is left out, so its count can be short.", "In our tests against measurement (in arXiv:1505.05245 and arXiv:2007.11150), r²SCAN put the d states of Zn and Cd 1.6 to 3.2 eV too high.", "Energies are from the valence-band top, and states are counted down to −12 eV, or −17 for Zn 3d. A shell may have gaps between its marks, so its centre is a mean and needn't be a level. Weight in a distant band can pull a mark far out, and the centre too.", "The shares of the highest filled and the lowest empty state are means over any states that are degenerate with them. Those within 0.3 eV can differ, since a flatter band nearby can outweigh that state.", "The rest of the states lies in shells that aren't named, such as most elements' outer s, or in no orbital, as between the atoms. Most metals' empty p shells aren't projected on, so their neighbours' counts and shares take in part of that weight.", "The remaining notes are on the crystal's structure and ground state.", "The gap in r²SCAN+rVV10 is typically 20 to 30% too narrow, by our tests."], "structure": {"cell": {"a": 7.986, "b": 8.084, "c": 10.214, "alpha": 72.06, "beta": 84.24, "gamma": 76.42}, "sites": [["N", "2i", 0.0905, 0.2618, 0.0742], ["N", "2i", 0.1227, 0.9284, 0.7672], ["H", "2i", 0.0801, 0.4172, 0.6782], ["H", "2i", 0.1344, 0.748, 0.1834], ["H", "2i", 0.1904, 0.069, 0.5717], ["H", "2i", 0.3019, 0.3736, 0.0576], ["H", "2i", 0.3048, 0.4804, 0.8022], ["H", "2i", 0.3457, 0.8108, 0.0556], ["H", "2i", 0.4668, 0.1046, 0.6424], ["H", "2i", 0.455, 0.0264, 0.1124], ["Zn", "2i", 0.0938, 0.1423, 0.2844], ["V", "2i", 0.2344, 0.7269, 0.4764], ["V", "2i", 0.3785, 0.3891, 0.3463], ["C", "2i", 0.0329, 0.7691, 0.9904], ["C", "2i", 0.0381, 0.7167, 0.1332], ["C", "2i", 0.0832, 0.3744, 0.7897], ["C", "2i", 0.1606, 0.8608, 0.9008], ["C", "2i", 0.2071, 0.4099, 0.8572], ["C", "2i", 0.2075, 0.3497, -0.0001], ["C", "2i", 0.2291, 0.0152, 0.6779], ["C", "2i", 0.3128, 0.8746, 0.9488], ["C", "2i", 0.3814, 0.0365, 0.7176], ["C", "2i", 0.4239, 0.9632, 0.855], ["O", "2i", 0.0599, 0.7734, 0.571], ["O", "2i", 0.2305, 0.8913, 0.3301], ["O", "2i", 0.2388, 0.5243, 0.4418], ["O", "2i", 0.2824, 0.234, 0.3325], ["O", "2i", 0.4179, 0.513, 0.1946], ["O", "2i", 0.4223, 0.7046, 0.5637]], "relaxed_in": "r²SCAN+rVV10", "starting_structure": "a measured one from the Crystallography Open Database"}, "values": {"filled_shells": {"N 2p": {"electrons_per_atom": 3.7, "centre_eV": -4.29, "lower_mark_eV": -9.5, "upper_mark_eV": -0.8}, "H 1s": {"electrons_per_atom": 0.7, "centre_eV": -5.63, "lower_mark_eV": -9.9, "upper_mark_eV": -2.9}, "Zn 3d": {"electrons_per_atom": 9.9, "centre_eV": -4.35, "lower_mark_eV": -5.3, "upper_mark_eV": -2.0}, "V 3d": {"electrons_per_atom": 2.9, "centre_eV": -3.47, "lower_mark_eV": -4.9, "upper_mark_eV": -1.9}, "C 2p": {"electrons_per_atom": 2.8, "centre_eV": -4.71, "lower_mark_eV": -9.7, "upper_mark_eV": -1.1}, "O 2p": {"electrons_per_atom": 4.8, "centre_eV": -2.54, "lower_mark_eV": -4.7, "upper_mark_eV": -0.9}}, "shares_within_0.3_eV_of_the_valence_band_top_percent": {"C 2p": 45, "O 2p": 21, "N 2p": 19, "Zn 3d": 8, "H 1s": 2, "V 3d": 1, "the rest": 5}, "shares_within_0.3_eV_of_the_conduction_band_bottom_percent": {"V 3d": 72, "O 2p": 20, "C 2p": 2, "N 2p": 1, "the rest": 4}, "shares_of_the_highest_filled_state_percent": {"C 2p": 88, "N 2p": 8, "O 2p": 3, "the rest": 1}, "shares_of_the_lowest_empty_state_percent": {"V 3d": 74, "O 2p": 19, "C 2p": 2, "N 2p": 1, "the rest": 4}}, "ground_state": {"method": "r²SCAN+rVV10", "program": "our DFT code", "energy_above_hull_meV_per_atom": 163, "magnetic_order": "none"}, "run_times": {"this_property": ["Our DFT code, r²SCAN+rVV10 single point with density of states (58 atoms, 48 k-points, 336-point k-mesh for the density of states): 3.0 min on 16 vCPUs (AMD EPYC)."]}}